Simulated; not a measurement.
{"reaction": "[Hf(OH)₄(H₂O)₂] + C₂H₅NO₂ ⇌ [Hf(C₂H₄NO₂)(OH)₃(H₂O)₂] + H₂O", "what": "Exchange of hydroxide, oxide or water for C₂H₅NO₂, to give Hf(IV) with 1 × acetohydroxamate, at a net charge of 0", "ligand": {"name": "acetohydroxamate", "as_a_neutral_molecule": "C₂H₅NO₂", "SMILES_without_its_movable_protons,_and_with_its_donors_numbered": "CC(=[O:1])[N-:3][O-:2]"}, "about": "An equilibrium in water at 25 °C and infinite dilution, of the sort that decides what wet etches, cleans and polishes dissolve and keep in solution. A complex here has one central atom, and is given in its lowest form found, with whatever number of bound waters that has. Ions and ligands are crossed to fill series, so many of these species would really precipitate, polymerise or react further, or form too slowly to be seen, and none of that is considered.", "series": ["Exchange of hydroxide, oxide or water for C₂H₅NO₂, to give M(IV) with 1 × acetohydroxamate, at a net charge of 0", "Exchange of hydroxide, oxide or water for L, with a charge of 0, to give Hf(IV) with 1 × L, at a net charge of 0", "Exchange of hydroxide, oxide or water for C₂H₅NO₂, to give Hf(IV) with n × acetohydroxamate, at a net charge of 0", "Exchange of hydroxide, oxide or water for C₂H₅NO₂, to give Hf(IV) with 1 × acetohydroxamate, at a net charge of q"], "method": {"solvent": "There are two models of the water, both inside a continuum. The fuller one gives each solute 12 explicit outer waters, beyond any that are bound to its centre. The other has no outer waters. The continuum has no hydrogen bonds, and hydrates small or highly charged ions too weakly, so without outer waters a reaction that neutralises charge is often too favourable by many powers of ten.", "structures": "The learned potential OrbMol-v2, with a cheap continuum and corrections from DFT, searched the number of bound waters, the donors, the protons' places, the shape and the conformation. The lowest forms were then relaxed in B3LYP-D4 by PySCF, in C-PCM water with SMD's radii, with def2-SVP on H to F, def2-TZVP on heavier atoms (less the main groups' f functions), and diffuse functions on N, chalcogens and halogens. They were ranked by their free energy in ωB97M-V, the main method, less 8 kJ/mol for each bound water, which is our estimate of its gain from outer waters. The lowest was given outer waters, as were any close second and any likely form with one or two more bound waters, which may last only among outer ones. The lowest of those was then taken, by that method and the potential's vibrations, or by DFT's own where those were in doubt. It's used in every method. The model with no outer waters uses the form from which that cluster was begun, which needn't be its own lowest. Except under its clusters, a species is described below as it is with no outer waters.", "outer_waters": "The learned potential searched about 250 arrangements of the outer waters on that form, and B3LYP-D4 relaxed the whole of the likeliest cluster in which the solute keeps its protons and ligands. Its vibrations are from one-sided differences of DFT's forces, less the potential's estimate of their anharmonic error. A solute X has the chemical potential of X(H₂O)₁₂, less that of (H₂O)₁₂ at a twelfth of the liquid's concentration. One minimum so stands for the liquid's many arrangements. Bound waters may come off as it relaxes, which leaves more than 12 outer ones, and those further ones are subtracted at water's own chemical potential. The solute's conformation isn't searched again among the waters, so it may keep an inner hydrogen bond that they would really open. A free ligand, or an ion with only water's ligands, usually has the mean of two or three independent searches. Any CCSD(T) value with outer waters is ωB97M-V's, plus what CCSD(T) changes in the reaction without them, in which each proton is for this counted as H₃O⁺ less H₂O. There is none if a species has another form among the waters.", "free_energies": "All methods share the terms for nuclear motion: a rigid rotor with B3LYP-D4's unscaled harmonic vibrations, from differences of its forces, with Grimme's free-rotor entropy for modes under about 100 cm⁻¹. Small imaginary wavenumbers, which waters' nearly free turns often give, count as real. The terms include the spin's multiplicity and the symmetry number, which for a complex and its clusters is that of its donors on the nearest ideal polyhedron, halved if it's chiral and its ligand isn't. A linear complex has the whole molecule's, if that is larger. Other forms, conformers and orbital degeneracy aren't counted. Solutes are at 1 mol/L, and water is the pure liquid.", "stand_ins": "So it searched again, with a closed-shell element standing in for the centre, for the outer waters of [Hf(OH)₄(H₂O)₂], and for the outer waters of [Hf(C₂H₄NO₂)(OH)₃(H₂O)₂]. DFT relaxed both results with the real element, and the second was taken if it was clearly lower or a new form.", "energies": "Final energies are single points by PySCF, in the def2-TZVPD basis with density fitting, in SMD's continuum of water at 25 °C, with SMD18's radii for Br and I and at least 2 Å for each metal. Elements past Kr have def2's scalar-relativistic core potentials, and there is no other relativity, no spin–orbit coupling and no counterpoise correction. The second continuum is C-PCM, with 1.2 times the van der Waals radii (1.32 Å for H, and at least 2.4 Å for metals) and no surface tensions. The values in a vacuum are on the same structures. There most ions with two or more negative charges don't bind their last electrons, which only the basis holds in. CCSD(T) is a composite estimate of its basis limit in a vacuum, with ωB97M-V's solvation energy added: Hartree–Fock in quadruple zeta, MP2's correlation extrapolated from triple and quadruple zeta (both by PySCF), and Psi4's DLPNO-CCSD(T) less its local MP2 in triple zeta, with its normal cut-offs, but for a tight one on pairs and looser ones on triples. The bases are jun-cc-pV(n+d)Z for H, B to F and Al to Cl, cc-pwCVnZ for the d block, and aug-cc-pwCVnZ less its highest diffuse shell for the heavier p block, with core potentials from Cu on. The d block's outer cores and the heavier p block's d shells are correlated, and other cores are frozen. On 14 small reactions of ours, the local approximation was 0.014 eV (0.6% of their mean size) from canonical CCSD(T) on average, and at most 0.04 eV (3%), and bound every complex a little too weakly.", "water": "With outer waters, a water molecule's chemical potential is the step from (H₂O)₁₂ to (H₂O)₁₃, by the means of about 16 searches of each. Without them, it's that of one molecule in the continuum, at 55.34 mol/L.", "properties": "Charges, spins and Wiberg's bond orders are of ωB97M-V's orbitals in SMD, in intrinsic atomic orbitals that are built on the free atoms' Hartree–Fock orbitals. The frontier levels are that calculation's too, where the lowest empty one is often a diffuse state, and the dipole is about the centre of mass.", "tests": "Of 464 species that were searched again with twice the starts, 13 came out over 14 kJ/mol lower with outer waters, which is 2.5 powers of ten in a constant, and 13 as much higher. The largest fall was 25 kJ/mol. Of 925 searches of outer waters on ions that had several, 1 ended over 25 kJ/mol above their middle one, or the lower of two. Such a stray is left out, but wouldn't be noticed in a complex with a ligand, which nearly always has only one. In 189 reactions with no outer waters, ωB97M-V/def2-QZVPPD was 2.9 kJ/mol from the main method on average (4.2% of their free energies' mean size). In 189 reactions with no outer waters, ωB97M-V by Psi4 was 0.9 kJ/mol from the main method on average (1.3% of their free energies' mean size).", "runs": "The runs below include those on rival forms, whose warnings needn't apply to the forms that are used."}, "results": [{"model": "with 12 outer waters", "equation": "[Hf(OH)₄(H₂O)₂] + C₂H₅NO₂ ⇌ [Hf(C₂H₄NO₂)(OH)₃(H₂O)₂] + H₂O", "known_error": "We found too few measured constants of this sort to check it. As a rough guide, this is the check of our binding constants. Against 553 binding constants that were measured, or follow from measured constants, ωB97M-V's values with 12 outer waters were 2.5 powers of ten off on average (50% of their mean size), with a mean error of +1.8.", "scatter": "Independent searches of one solute's outer waters scatter by about 6 kJ/mol, which here is a standard deviation of about 1.3 in the value.", "log₁₀ K of exchange": {"ωB97M-V": 7.9, "PBE0-D3(BJ)": 7.4, "r²SCAN-D4": 8.8, "CCSD(T)": 8.1}, "agreement": "The 4 methods agree in sign, and span 1.4, or 18% of ωB97M-V's value. They share the structures and the model of the water, whose errors aren't in that spread."}, {"model": "with no outer waters", "equation": "[Hf(OH)₄(H₂O)₂] + C₂H₅NO₂ ⇌ [Hf(C₂H₄NO₂)(OH)₃(H₂O)₂] + H₂O", "known_error": "We found too few measured constants of this sort to check it. As a rough guide, this is the check of our binding constants. Against 553 binding constants that were measured, or follow from measured constants, ωB97M-V's values with no outer waters were 9.3 powers of ten off on average (185% of their mean size), with a mean error of +9.3.", "log₁₀ K of exchange": {"ωB97M-V": 6.1, "PBE0-D3(BJ)": 5.2, "r²SCAN-D4": 6.2, "LC-ωPBE-D3(BJ)": 5.5, "CCSD(T)": 6.4}, "agreement": "The 5 methods agree in sign, and span 1.2, or 20% of ωB97M-V's value. They share the structures and the model of the water, whose errors aren't in that spread.", "in_another_continuum": {"ωB97M-V in C-PCM": 6.0}}], "free_energy's_parts_kJ_per_mol": {"ωB97M-V energy in a vacuum": -106.4, "ωB97M-V SMD solvation": 40.0, "B3LYP-D4 nuclear motion, with spin and symmetry": 31.4, "total with no outer waters": -35.0, "ωB97M-V change to the model with outer waters": -10.0, "total with 12 outer waters": -44.9}, "species": [{"species": "[Hf(OH)₄(H₂O)₂]", "spin": "singlet", "coordination_number": 6, "shape": "distorted octahedral", "opposite_each_other": ["H₂O and OH", "H₂O and OH", "OH and OH"], "bonds_to_the_centre": [{"donor": "OH", "B3LYP-D4_lengths_Å": [2.021, 2.024, 2.038, 2.04], "ωB97M-V_bond_orders": [0.82, 0.81, 0.76, 0.76]}, {"donor": "H₂O", "B3LYP-D4_lengths_Å": [2.356, 2.368], "ωB97M-V_bond_orders": [0.29, 0.28]}], "ωB97M-V_charges_e": {"Hf": 1.69, "H₂O, on average": 0.17, "OH, on average": -0.51}, "most_positive_proton": {"on": "O", "ωB97M-V_charge_e": 0.435, "B3LYP-D4_bond_length_Å": 0.971}, "ωB97M-V_levels_eV": {"highest filled": -10.552, "lowest empty": 0.599}, "ωB97M-V_dipole_D": 15.72, "ωB97M-V_SMD_solvation_energy_kJ_per_mol": -217.2, "CCSD_T1_diagnostic": 0.015, "B3LYP-D4_zero_point_energy_kJ_per_mol": 253.5, "symmetry_number": 2, "searched": {"relaxations by the learned potential": 264, "constitutions ranked by DFT": 9, "forms that DFT began to relax": 6}, "other_forms": [{"form": "[Hf(OH)₄(H₂O)]", "spin": "singlet", "shape": "trigonal bipyramidal", "donors": {"OH": 4, "H₂O": 1}, "free_energy_above_it_with_no_outer_waters_kJ_per_mol": {"ωB97M-V": 10.7, "PBE0-D3(BJ)": 4.7, "r²SCAN-D4": 11.2, "LC-ωPBE-D3(BJ)": 7.1}}], "its_clusters_with_outer_waters": [{"hydrogen_bonds_given_to_the_outer_waters": 7, "hydrogen_bonds_taken_from_them": 5, "ωB97M-V_charge_on_them_e": 0.03, "B3LYP-D4_bonds_to_the_centre_Å": {"OH": [1.998, 2.036, 2.067, 2.097], "H₂O": [2.283, 2.369]}, "ωB97M-V_chemical_potential_less_that_with_no_outer_waters_kJ_per_mol": -18.2}, {"hydrogen_bonds_given_to_the_outer_waters": 8, "hydrogen_bonds_taken_from_them": 5, "ωB97M-V_charge_on_them_e": 0.0, "B3LYP-D4_bonds_to_the_centre_Å": {"OH": [2.013, 2.021, 2.071, 2.114], "H₂O": [2.293, 2.334]}, "ωB97M-V_chemical_potential_less_that_with_no_outer_waters_kJ_per_mol": -17.4}, {"hydrogen_bonds_given_to_the_outer_waters": 6, "hydrogen_bonds_taken_from_them": 4, "ωB97M-V_charge_on_them_e": 0.13, "B3LYP-D4_bonds_to_the_centre_Å": {"OH": [2.0, 2.057, 2.061, 2.087], "H₂O": [2.28, 2.326]}, "ωB97M-V_chemical_potential_less_that_with_no_outer_waters_kJ_per_mol": -18.5}]}, {"species": "C₂H₅NO₂", "spin": "singlet", "the_ligands'_movable_protons_are_on": {"amide N": 1, "O on N": 1}, "most_positive_proton": {"on": "O", "ωB97M-V_charge_e": 0.414, "B3LYP-D4_bond_length_Å": 0.982}, "ωB97M-V_most_negative_donor's_charge_e": -0.68, "ωB97M-V_levels_eV": {"highest filled": -9.437, "lowest empty": 1.103}, "ωB97M-V_dipole_D": 4.94, "ωB97M-V_SMD_solvation_energy_kJ_per_mol": -39.8, "CCSD_T1_diagnostic": 0.0153, "B3LYP-D4_zero_point_energy_kJ_per_mol": 201.1, "symmetry_number": 1, "searched": {"relaxations by the learned potential": 132, "constitutions ranked by DFT": 3, "forms that DFT began to relax": 4}, "its_clusters_with_outer_waters": [{"hydrogen_bonds_given_to_the_outer_waters": 2, "hydrogen_bonds_taken_from_them": 3, "ωB97M-V_charge_on_them_e": -0.04, "ωB97M-V_chemical_potential_less_that_with_no_outer_waters_kJ_per_mol": 6.0}, {"hydrogen_bonds_given_to_the_outer_waters": 2, "hydrogen_bonds_taken_from_them": 3, "ωB97M-V_charge_on_them_e": 0.0, "ωB97M-V_chemical_potential_less_that_with_no_outer_waters_kJ_per_mol": 9.5}, {"hydrogen_bonds_given_to_the_outer_waters": 2, "hydrogen_bonds_taken_from_them": 3, "ωB97M-V_charge_on_them_e": -0.02, "ωB97M-V_chemical_potential_less_that_with_no_outer_waters_kJ_per_mol": 3.8}]}, {"species": "[Hf(C₂H₄NO₂)(OH)₃(H₂O)₂]", "spin": "singlet", "coordination_number": 7, "shape": "distorted pentagonal bipyramidal", "opposite_each_other": ["H₂O and OH"], "bonds_to_the_centre": [{"donor": "O on N of C₂H₄NO₂", "B3LYP-D4_lengths_Å": [2.208], "ωB97M-V_bond_orders": [0.48]}, {"donor": "carbonyl O of C₂H₄NO₂", "B3LYP-D4_lengths_Å": [2.273], "ωB97M-V_bond_orders": [0.38]}, {"donor": "OH", "B3LYP-D4_lengths_Å": [2.03, 2.056, 2.084], "ωB97M-V_bond_orders": [0.79, 0.76, 0.68]}, {"donor": "H₂O", "B3LYP-D4_lengths_Å": [2.326, 2.373], "ωB97M-V_bond_orders": [0.3, 0.28]}], "ωB97M-V_charges_e": {"Hf": 1.67, "C₂H₄NO₂": -0.43, "H₂O, on average": 0.17, "OH, on average": -0.53}, "the_ligands'_movable_protons_are_on": {"amide N": 1}, "most_positive_proton": {"on": "O", "ωB97M-V_charge_e": 0.439, "B3LYP-D4_bond_length_Å": 0.971}, "ωB97M-V_levels_eV": {"highest filled": -8.944, "lowest empty": 0.669}, "ωB97M-V_dipole_D": 15.56, "ωB97M-V_SMD_solvation_energy_kJ_per_mol": -186.2, "CCSD_T1_diagnostic": 0.0161, "B3LYP-D4_zero_point_energy_kJ_per_mol": 403.6, "symmetry_number": 0.5, "searched": {"relaxations by the learned potential": 176, "constitutions ranked by DFT": 32, "forms that DFT began to relax": 9}, "other_forms": [{"form": "[Hf(C₂H₄NO₂)(OH)₃(H₂O)]", "spin": "singlet", "shape": "octahedral", "donors": {"carbonyl O of C₂H₄NO₂": 1, "O on N of C₂H₄NO₂": 1, "OH": 3, "H₂O": 1}, "the_ligands'_movable_protons_are_on": {"amide N": 1}, "free_energy_above_it_with_no_outer_waters_kJ_per_mol": {"ωB97M-V": -20.2, "PBE0-D3(BJ)": -27.5, "r²SCAN-D4": -18.6, "LC-ωPBE-D3(BJ)": -27.2}}, {"form": "[Hf(C₂H₄NO₂)(OH)₃]", "spin": "singlet", "shape": "trigonal bipyramidal", "donors": {"carbonyl O of C₂H₄NO₂": 1, "O on N of C₂H₄NO₂": 1, "OH": 3}, "the_ligands'_movable_protons_are_on": {"amide N": 1}, "free_energy_above_it_with_no_outer_waters_kJ_per_mol": {"ωB97M-V": -1.0, "PBE0-D3(BJ)": -15.0, "r²SCAN-D4": -0.3, "LC-ωPBE-D3(BJ)": -11.9}}], "B3LYP-D4_harmonic_wavenumbers_cm⁻¹": "54 60 81 99 118 136 138 154 159 164 169 181 197 208 220 237 250 266 285 294 309 312 360 368 416 449 464 500 511 525 543 550 563 612 636 638 686 1000 1031 1040 1128 1325 1373 1416 1429 1532 1548 1563 1642 3046 3130 3159 3562 3747 3752 3817 3826 3830 3832 3834", "B3LYP-D4_atoms_Å": "Hf 0.000 0.000 0.000; C -1.516 -3.917 1.717; C -1.291 -2.523 1.232; O -0.185 -2.150 0.716; N -2.246 -1.622 1.321; O -1.998 -0.370 0.864; H -2.526 -4.048 2.127; H -1.366 -4.616 0.880; H -0.771 -4.153 2.492; O -0.952 -1.048 -1.846; O 1.871 -1.325 -0.614; O 1.058 0.398 1.686; O 1.087 0.964 -1.494; O -0.936 1.831 0.017; H -1.849 -1.411 -1.761; H -1.719 1.890 0.581; H 1.719 -2.282 -0.652; H 0.753 1.843 -1.716; H 1.616 -0.284 2.086; H -3.171 -1.805 1.709; H -0.930 -0.562 -2.685; H 2.246 -1.064 -1.471", "forms_compared_with_outer_waters": {"about": "Each is from its own search, and as DFT left it. Their free energies are by ωB97M-V and the learned potential's vibrations, and are unsure by about 10 kJ/mol. ", "forms": [{"form": "[Hf(C₂H₄NO₂)(OH)₃(H₂O)₂]", "spin": "singlet", "shape": "pentagonal bipyramidal", "donors": {"carbonyl O of C₂H₄NO₂": 1, "O on N of C₂H₄NO₂": 1, "H₂O": 2, "OH": 3}, "the_ligands'_movable_protons_are_on": {"amide N": 1}, "free_energy_kJ_per_mol": 0}, {"form": "[Hf(C₂H₄NO₂)(OH)₃(H₂O)]", "spin": "singlet", "shape": "octahedral", "donors": {"carbonyl O of C₂H₄NO₂": 1, "O on N of C₂H₄NO₂": 1, "OH": 3, "H₂O": 1}, "the_ligands'_movable_protons_are_on": {"amide N": 1}, "free_energy_kJ_per_mol": 9}]}, "its_clusters_with_outer_waters": [{"hydrogen_bonds_given_to_the_outer_waters": 5, "hydrogen_bonds_taken_from_them": 8, "ωB97M-V_charge_on_them_e": -0.24, "B3LYP-D4_bonds_to_the_centre_Å": {"O on N of C₂H₄NO₂": [2.184], "carbonyl O of C₂H₄NO₂": [2.278], "OH": [2.059, 2.102, 2.128], "H₂O": [2.256, 2.28]}, "ωB97M-V_chemical_potential_less_that_with_no_outer_waters_kJ_per_mol": -30.6}], "the_first_cluster's_B3LYP-D4_atoms_Å": "Hf 0.000 0.000 0.000; C -1.678 -3.912 1.571; C -1.417 -2.532 1.069; O -0.265 -2.171 0.639; N -2.373 -1.636 1.050; O -2.064 -0.392 0.597; H -2.714 -4.031 1.911; H -1.470 -4.631 0.764; H -0.988 -4.128 2.401; O -0.750 -0.833 -1.985; O 1.863 -1.126 -0.591; O 0.846 0.227 1.864; O 1.134 1.318 -1.228; O -0.939 1.867 0.224; H -1.693 -0.560 -2.148; H -1.695 1.821 0.827; H 2.051 -2.046 -0.285; H 0.716 2.190 -1.264; H 1.243 -0.552 2.279; H -3.321 -1.741 1.460; H -0.212 -0.539 -2.759; H 2.525 -0.898 -1.297; O -2.145 2.634 -2.072; H -2.681 3.418 -1.883; H -1.672 2.428 -1.219; O 2.814 2.159 1.831; H 3.256 2.043 0.964; H 2.149 1.428 1.865; O -4.804 -1.350 2.409; H -4.463 -0.487 2.759; H -5.566 -1.115 1.858; O 2.013 -3.632 0.491; H 1.953 -4.355 -0.153; H 1.082 -3.351 0.649; O 3.651 -0.490 -2.510; H 3.892 0.353 -2.064; H 2.962 -0.233 -3.157; O -3.281 0.100 -1.869; H -3.070 -0.034 -0.917; H -3.031 1.040 -2.026; O 1.154 0.253 -3.645; H 1.178 0.788 -2.796; H 0.929 0.877 -4.350; O 0.649 3.838 1.223; H 0.062 3.146 0.819; H 1.478 3.345 1.425; O 3.712 1.785 -0.864; H 3.928 2.643 -1.259; H 2.727 1.660 -1.016; O -3.729 0.989 3.360; H -2.737 1.019 3.419; H -3.965 1.720 2.770; O -1.032 1.157 3.686; H -0.391 0.809 3.019; H -0.845 2.123 3.731; O -0.541 3.895 3.672; H 0.117 4.180 4.324; H -0.075 3.943 2.795"}], "run_times": ["a search by a learned potential (OrbMol-v2, with a cheap continuum), with single points by B3LYP-D4 in C-PCM water in PySCF, 3 runs (3 to 18 atoms): 18 to 164 s each on 8 vCPUs (AMD EPYC).", "relaxation of the likeliest forms by B3LYP-D4 in C-PCM water, in PySCF, 2 runs (18 to 22 atoms): 314 to 601 s each on 8 vCPUs (AMD EPYC, Intel Xeon).", "a search by a learned potential (OrbMol-v2, with a cheap continuum), with single points and forces by B3LYP-D4 in C-PCM water in PySCF, 2 runs (21 to 28 atoms): 214 to 769 s each on 8 vCPUs (AMD EPYC, Intel Xeon).", "relaxation of the likeliest forms by B3LYP-D4 in C-PCM water, in PySCF, 2 runs (3 to 10 atoms): 17 to 96 s each on 4 vCPUs (AMD EPYC).", "vibrations by B3LYP-D4 in C-PCM water, in PySCF, 3 runs (3 to 12 atoms): 5 to 464 s each on 4 vCPUs (AMD EPYC).", "def2-TZVPD single points in PySCF, in four functionals in SMD water, and in ωB97M-V also in C-PCM and a vacuum, 12 runs (3 to 22 atoms): 11 to 1,129 s each on 4 vCPUs (AMD EPYC, Intel Xeon).", "vibrations by B3LYP-D4 in C-PCM water, in PySCF, 4 runs (15 to 22 atoms): 208 to 674 s each on 16 vCPUs (AMD EPYC).", "a search for forms with more bound waters by a learned potential (OrbMol-v2, with a cheap continuum), with single points by B3LYP-D4 in C-PCM water in PySCF, 2 runs (21 to 25 atoms): 80 to 96 s each on 8 vCPUs (AMD EPYC, Intel Xeon).", "a search of outer waters by a learned potential (OrbMol-v2, with a cheap continuum), 8 runs (46 to 58 atoms): 575 to 1,593 s each on 32 vCPUs (AMD EPYC, Intel Xeon).", "relaxation with outer waters by B3LYP-D4 in C-PCM water, in PySCF, 13 runs (46 to 58 atoms): 311 to 1,208 s each on 16 vCPUs (AMD EPYC, Intel Xeon).", "a search of outer waters by a learned potential (OrbMol-v2, with a cheap continuum), with a closed-shell stand-in for the centre, 5 runs (51 to 58 atoms): 645 to 1,763 s each on 32 vCPUs (AMD EPYC, Intel Xeon).", "vibrations with outer waters by B3LYP-D4 in C-PCM water, in PySCF, 12 runs (46 to 58 atoms): 1,506 to 2,496 s each on 32 vCPUs (AMD EPYC, Intel Xeon).", "def2-TZVPD single points in PySCF, in three functionals in SMD water, 6 runs (46 to 51 atoms): 587 to 1,152 s each on 16 vCPUs (AMD EPYC, Intel Xeon).", "def2-TZVPD single points in PySCF, in three functionals in SMD water, 2 runs (55 to 58 atoms): 759 to 957 s each on 32 vCPUs (AMD EPYC, Intel Xeon)."]}